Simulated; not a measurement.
{"formula": "Si5O(PO4)6", "space_group": "R-3", "property": "Seebeck coefficient against doping and temperature", "of": {"carriers": "electrons"}, "method": {"name": "Boltzmann equation at a constant relaxation time, on r²SCAN's bands with spin–orbit coupling", "program": "The DFT code and BoltzTraP2 26.3.1", "known_error": "In our only tests with gaps over 1 eV in r²SCAN, on three oxides and TiCoSb, whose gaps reach 2.2 eV, it fell short of all 14 measured coefficients, typically by a third. Our checks add no k-points between the lines that a note describes, so a value can occasionally be off by several times what they show, above all where many bands cross near an edge, as in a supercell."}, "notes": ["Each mass is that of one parabolic band with as many electrons and the same conductivity or Seebeck coefficient.", "The values without an axis are for grains of all orientations side by side.", "While one sign of carrier conducts, the coefficient depends on how the relaxation time changes with energy, and not on its length. The second set of values has scattering in proportion to the density of states, which in doped crystals missed measurements by more, nearly always falling short, and sometimes had the wrong sign.", "The highest power factor is sought among the dopings of 10¹⁷ to 10²¹ per cm³ that give the coefficient the carriers' own sign, and leave the Fermi level within 0.5 eV of the gap.", "Doping only moves the Fermi level in the static crystal's bands, which is crude at 10²¹ per cm³. Phonon drag and polarons are left out, and whether the crystal can be so doped or so heated isn't calculated.", "The remaining notes are on the crystal's structure and ground state.", "The gap in r²SCAN is typically 20 to 30% too narrow, by our tests."], "caution": "Some of these results are doubtful; see the notes after them.", "structure": {"cell": {"a": 7.868, "c": 24.196}, "sites": [["Si", "3a", 0, 0, 0], ["Si", "6c", 0, 0, 0.1799], ["Si", "6c", 0, 0, 0.4342], ["P", "18f", 0.0191, 0.2856, 0.9075], ["O", "3b", 0, 0, 0.5], ["O", "18f", 0.0206, 0.8188, 0.4101], ["O", "18f", 0.0647, 0.2092, 0.9593], ["O", "18f", 0.0804, 0.8742, 0.7783], ["O", "18f", 0.0828, 0.87, 0.1374]], "relaxed_in": "r²SCAN", "starting_structure": "a calculated one from the Materials Project"}, "values": {"net_doping_per_cm3": [1e+18, 1e+19, 1e+20, 1e+21], "seebeck_coefficient_microvolt_per_K": {"300 K": [-416, -224, -74, null], "600 K": [-506, -310, -133, null], "900 K": [-559, -362, -176, null]}, "seebeck_coefficient_with_scattering_by_density_of_states_microvolt_per_K": {"300 K": [-371, -183, -49, null], "600 K": [-459, -264, -96, null], "900 K": [-510, -314, -132, null]}, "seebeck_coefficient_by_axis_microvolt_per_K": {"a": {"300 K": [-416, -224, -74, null], "600 K": [-506, -310, -133, null], "900 K": [-559, -362, -176, null]}, "c": {"300 K": [-416, -224, -74, null], "600 K": [-506, -310, -133, null], "900 K": [-559, -362, -176, null]}}, "conductivity_over_relaxation_time_1e18_per_ohm_m_s": {"300 K": [0.051, 0.51, 4.9, null], "600 K": [0.05, 0.49, 4.8, null], "900 K": [0.048, 0.48, 4.7, null]}, "conductivity_over_relaxation_time_by_axis_1e18_per_ohm_m_s": {"a": {"300 K": [0.052, 0.52, 5.0, null], "600 K": [0.051, 0.51, 4.9, null], "900 K": [0.049, 0.49, 4.8, null]}, "c": {"300 K": [0.048, 0.48, 4.7, null], "600 K": [0.047, 0.47, 4.6, null], "900 K": [0.046, 0.46, 4.5, null]}}, "fermi_level_above_the_conduction_band_bottom_eV": {"300 K": [-0.06, 0.01, 0.14, null], "600 K": [-0.17, -0.05, 0.12, null], "900 K": [-0.31, -0.13, 0.09, null]}, "conductivity_mass_in_electron_masses": {"300 K": [0.55, 0.56, 0.58, null], "600 K": [0.57, 0.57, 0.59, null], "900 K": [0.58, 0.59, 0.6, null]}, "seebeck_mass_in_electron_masses": {"300 K": [0.55, 0.55, 0.55, null], "600 K": [0.55, 0.55, 0.56, null], "900 K": [0.55, 0.55, 0.56, null]}, "highest_power_factor_over_relaxation_time_1e10_W_per_m_K2_s": {"300 K": 3.1, "600 K": 8.5, "900 K": 15}, "doping_at_that_power_factor_per_cm3": {"300 K": 3e+19, "600 K": 1e+20, "900 K": 2e+20}, "seebeck_coefficient_at_that_power_factor_microvolt_per_K": {"300 K": -134, "600 K": -135, "900 K": -138}, "gap_of_these_bands_eV": 6.69}, "ground_state": {"method": "r²SCAN", "program": "dft", "energy_above_hull_meV_per_atom": 0, "magnetic_order": "none"}, "notes_on_the_results": {"notes": ["The bands have a gap of 6.69 eV, against a gap of 6.69 eV without spin–orbit coupling.", "Within 0.3 eV of their bottom, the conduction bands have minima at Γ (one valley).", "The sums count the calculated bands' states within 1.2 eV of the band edges, with BoltzTraP2's limit on the Fermi function's argument (fd._FD_XMAX) set to 60. For the second set, our script finds the mean squared velocity at each energy in bins of 0.005 meV, on up to eight randomly shifted k-meshes.", "BoltzTraP2 interpolated the bands from 233 k-points that symmetry leaves distinct, and misses further points near the edges by about 2 meV. The crystal's lattice planes lie up to 8.1 Å apart, so each k-point near a band edge was put on a line of 16 across the zone, at right angles to those planes. As a check, the sums were repeated with lines of half as many, and with a Fourier series that is smoother from one line to the next, each time with other random shifts. That changes the given tables of Seebeck coefficients and conductivities by 1% or less, with a coefficient's size taken as at least 86 μV/K and at most 500.", "A null Seebeck coefficient at one doping is where the Fermi level would lie over 0.5 eV beyond the gap, which wasn't calculated."]}, "run_times": {"this_property": ["r²SCAN+SOC single point with band energies, 3 runs (36 atoms, 25 k-points): from 22 s (bands at 19 k-points) to 45 s (bands at 52 k-points) on 16 vCPUs (AMD EPYC), summing to 89 s.", "r²SCAN+SOC single point with band energies (36 atoms, 25 k-points, bands at 173 k-points): 2.8 min on 16 vCPUs (Intel Xeon).", "BoltzTraP2, band interpolation and Boltzmann transport, 3 runs (36 atoms, 15 bands): from 17 s (233 irreducible k-points) to 21 s (169 irreducible k-points) on 4 vCPUs (Intel Xeon), summing to 57 s.", "BoltzTraP2, band interpolation and search for valleys (36 atoms, 15 bands, 66 irreducible k-points): 2 s on 4 vCPUs (Intel Xeon).", "Together these used 73 vCPU-minutes."]}}